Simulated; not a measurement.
{"formula": "V6Mn5Ge", "space_group": "Immm", "property": "Bader charges", "method": {"name": "r²SCAN, with Bader's analysis of the density", "program": "our DFT code", "known_error": "In our tests on over 100 crystals, our DFT code's and VASP's mean charges of an element differed by 0.01 e in the median, and by about 0.3 e at most, in perchlorates, where our DFT code's match a calculation with all the electrons."}, "notes": ["Sites are numbered by element in the order of the structure's list, and are given only where an element's atoms differ by 0.05 e or more.", "A Bader charge is not an oxidation state: in a salt it's usually smaller, and in an alloy it also counts how the atoms share the space.", "Our own script averages the atoms' charges, and gives any maximum of the density on a bond between two like atoms of a non-metal or metalloid to those atoms.", "Electrons between the atoms, as in an electride, count as an atom's unless the density has a maximum there.", "The remaining notes are on the crystal's structure and ground state.", "r²SCAN can give a metal moments that are too large, or that the real one lacks, and can choose the wrong order.", "r²SCAN's large moments on V made several metals' volumes over 5% too large in our tests."], "values": {"mean_charges_e": {"V": 0.62, "Mn": -0.51, "Ge": -1.22}, "charges_of_unlike_sites_e": {"Mn1": -0.5, "Mn2": -0.55, "Mn3": -0.47}, "mean_basin_volumes_Å3": {"V": 11.7, "Mn": 14.9, "Ge": 18.8}}, "structure": {"cell": {"a": 4.243, "b": 6.039, "c": 12.777}, "sites": [["V", "4g", 0, 0.2429, 0], ["V", "8l", 0, 0.2526, 0.3317], ["Mn", "2b", 0, 0.5, 0.5], ["Mn", "4i", 0, 0, 0.1675], ["Mn", "4j", 0.5, 0, 0.3346], ["Ge", "2c", 0.5, 0.5, 0]], "relaxed_in": "r²SCAN", "starting_structure": "a calculated one from the Alexandria database"}, "ground_state": {"method": "r²SCAN", "program": "our DFT code", "energy_above_hull_meV_per_atom": 39, "magnetic_order": "ferrimagnetic"}, "run_times": {"this_property": ["Our DFT code, r²SCAN single point with Bader charges (12 atoms, 540 k-points, spin-polarised): 25 s on 16 vCPUs (AMD EPYC)."]}}